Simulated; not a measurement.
{"formula": "InSnF3", "space_group": "Cmcm", "property": "lattice thermal conductivity", "of": {"temperature_K": 300}, "method": {"name": "harmonic phonons by finite displacements in r²SCAN+rVV10", "program": "Our DFT code for the forces and phonopy 4.13 for the interpolation, with our own scripts for the force constants and sums", "known_error": "In our tests of r²SCAN, 11 of 136 crystals with a measured structure had an imaginary mode, and in 7 crystals whose lowest mode was at 20i to 73i cm⁻¹, VASP's lay within 9 cm⁻¹ of it."}, "notes": ["The values leave out spin–orbit coupling.", "The remaining notes are on the crystal's structure and ground state.", "The gap of a halide in r²SCAN+rVV10 is typically 25 to 35% too narrow, by our tests."], "caution": "Some of these results are doubtful; see the notes after them.", "values": {"conductivity_W_per_m_K": null}, "structure": {"cell": {"a": 4.329, "b": 14.129, "c": 6.049}, "sites": [["In", "4c", 0, 0.1669, 0.25], ["Sn", "4c", 0, 0.4262, 0.25], ["F", "4c", 0, 0.8889, 0.25], ["F", "8f", 0, 0.315, 0.0282]], "relaxed_in": "r²SCAN+rVV10", "starting_structure": "a calculated one from the Alexandria database"}, "ground_state": {"method": "r²SCAN+rVV10", "program": "our DFT code", "energy_above_hull_meV_per_atom": 106, "magnetic_order": "none"}, "notes_on_the_results": {"notes": ["No conductivity was calculated, since the Boltzmann equation needs every phonon to be real.", "There are imaginary modes at 2 of the 6 wavevectors that were calculated. The lowest calculated mode is 39i cm⁻¹ at Γ. It has 82% of its kinetic energy on F and 17% on In. F moves furthest. So the crystal would distort at 0 K, unless zero-point motion prevents it. Heat can make such a structure stable, which harmonic phonons can't show."]}, "run_times": {"this_property": ["Our DFT code, r²SCAN+rVV10 single point, 43 runs: from 6 s (10 atoms, 192 k-points) to 36 s (20 atoms, 96 k-points) on 16 vCPUs, summing to 15 min.", "Our DFT code, r²SCAN DFPT permittivity and Born charges with their ground state (10 atoms, 120 k-points, 420-point k-mesh for the density and further k-points of its own for the field's response): 40 s on 16 vCPUs (AMD EPYC).", "phonopy, phonon spectrum and thermal properties from given force constants (10 atoms): 3 s on 4 vCPUs (AMD EPYC).", "phonopy, phonon density of states from given force constants (10 atoms): 3 s on 4 vCPUs (AMD EPYC).", "Together these used 4.1 vCPU-hours."]}}